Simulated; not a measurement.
{"formula": "NaCuSnS3", "space_group": "P2_1/m", "property": "band gap", "method": {"name": "HSE06, without phonons or spin–orbit coupling, but for the values that name the coupling", "program": "dft", "known_error": "In our tests on 80 compounds of Cu or Ag, HSE06 missed the measured gap by 0.35 eV on average, and was usually too narrow."}, "notes": ["The change that spin–orbit coupling makes to the gap is from HSE06 made self-consistent with it.", "Coordinates of k are in the reciprocal axes of the conventional cell."], "values": {"band_gap_eV": 0.87, "gap_type": "indirect, but nearly direct", "valence_top_at": "Γ", "conduction_bottom_at": "zone-boundary point k = (0, 0, 0.5)", "least_direct_gap_eV": 0.88, "least_direct_gap_at": "zone-boundary point k = (0, 0, 0.5)", "band_gap_with_spin_orbit_eV": 0.87, "least_direct_gap_with_spin_orbit_eV": 0.88}, "structure": {"cell": {"a": 7.217, "b": 3.809, "c": 9.841, "beta": 107.71}, "sites": [["Na", "2e", 0.165, 0.25, 0.1901], ["Cu", "2e", 0.903, 0.25, 0.4381], ["Sn", "2e", 0.3612, 0.25, 0.8263], ["S", "2e", 0.0065, 0.25, 0.681], ["S", "2e", 0.5704, 0.25, 0.325], ["S", "2e", 0.7119, 0.25, 1.0007]], "relaxed_in": "r²SCAN", "starting_structure": "a calculated one from the Alexandria database"}, "ground_state": {"method": "r²SCAN", "program": "dft", "energy_above_hull_meV_per_atom": 49, "band_gap_eV": 0.21, "band_gap_with_spin_orbit_eV": 0.21, "magnetic_order": "none"}, "notes_on_the_results": {"notes": ["The coupling changes the ground state's gap by at most a third, and on average narrows its direct gaps by under a third of the least one, so the bands are taken not to be inverted by it."]}, "run_times": {"this_property": ["HSE06 single point with band energies, 6 runs (12 atoms): from 8 s (18 k-points, bands at 5 k-points) to 37 s (36 k-points, bands at 2 k-points) on 16 vCPUs, summing to 2.0 min.", "HSE06 single point, 3 runs (12 atoms): from 6 s (18 k-points) to 28 s (36 k-points) on 16 vCPUs, summing to 54 s.", "HSE06+SOC single point (12 atoms, 36 k-points): 3.2 min on 16 vCPUs (Intel Xeon).", "HSE06+SOC single point with band energies (12 atoms, 36 k-points, bands at 5 k-points): 2.0 min on 32 vCPUs (Intel Xeon).", "Together these used 2.7 vCPU-hours."]}}